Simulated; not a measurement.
{"formula": "La4PdPTe2", "space_group": "P2/m", "property": "plasma frequency and Fermi velocity", "method": {"name": "r²SCAN+rVV10", "program": "The DFT code and BoltzTraP2 26.3.1", "known_error": "In our tests on 28 metals, its plasma frequencies missed the measured ones by 13% in the median and were mostly too high, most of all in the magnets Fe and FeSn, at 1.7 and 2.6 times the measured."}, "notes": ["BoltzTraP2 interpolated the bands from 1743 irreducible k-points. The sums over the Fermi surface are at 300 K, without spin–orbit coupling. The plasma frequency is Drude's, unscreened. All electrons are taken to have one mean free path λ, which isn't calculated. Correlations that make electrons heavier are left out."], "structure": {"cell": {"a": 7.658, "b": 4.345, "c": 7.791, "beta": 108.6}, "sites": [["La", "2m", 0.2655, 0, 0.779], ["La", "2n", 0.2432, 0.5, 0.2208], ["Pd", "1a", 0, 0, 0], ["P", "1e", 0.5, 0.5, 0], ["Te", "1f", 0, 0.5, 0.5], ["Te", "1g", 0.5, 0, 0.5]], "relaxed_in": "r²SCAN+rVV10", "starting_structure": "a calculated one from the Alexandria database"}, "values": {"plasma_frequency_eV": 1.97, "rms_fermi_velocity_1e5_m_per_s": 2.56, "resistivity_times_mean_free_path_1e-16_ohm_m2": 33.8, "lowest_plasma_frequency_eV": 1.43, "highest_plasma_frequency_eV": 2.34, "resistivity_times_mean_free_path_along_best_axis_1e-16_ohm_m2": 25.0, "resistivity_times_mean_free_path_along_worst_axis_1e-16_ohm_m2": 59.7}, "ground_state": {"method": "r²SCAN+rVV10", "program": "dft", "energy_above_hull_meV_per_atom": 74, "magnetic_order": "none"}, "notes_on_the_results": {"notes": ["The plasma frequency is 2.34 eV along b, 2.03 at 7° from [101] and 1.43 at 8° from [10−1], with a root mean square of 1.97. On their own k-mesh, these sums have 0.70 states per eV and atom at the Fermi level.", "The resistivity times λ is 25.0 × 10⁻¹⁶ Ω m² along b, 31.3 at 9° from [101] and 59.7 at 10° from [10−1], with a harmonic mean of 33.8."]}, "run_times": {"this_property": ["r²SCAN+rVV10 single point with band energies, 8 runs (8 atoms, 200 k-points): from 8 s (bands at 91 k-points) to 32 s (bands at 872 k-points) on 16 vCPUs (AMD EPYC), summing to 2.9 min.", "BoltzTraP2, band interpolation and Boltzmann transport, 4 runs (8 atoms, 4 bands): from 3 s (91 irreducible k-points) to 13 s (1,743 irreducible k-points) on 4 vCPUs (AMD EPYC), summing to 22 s.", "Together these used 47 vCPU-minutes."]}}